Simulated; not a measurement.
{"formula": "Mg2HfAl5", "space_group": "I4/mmm", "property": "electric field gradients and quadrupole couplings", "method": {"name": "r²SCAN", "program": "dft", "known_error": "In our tests on 74 crystals, 83 quadrupole couplings of various elements lay typically 10% from the measured ones, and within 25% four times in five, though small ones can be far off."}, "notes": ["The gradients are for atoms at rest. Vzz is the tensor's principal value of largest size. A coupling is the size of eQVzz/h, for the isotope's tabulated quadrupole moment Q (Stone, IAEA, INDC(NDS)-0833, 2021). A site's number counts its element's sites in the structure's order.", "Spin–orbit coupling is left out, which can move the gradients at and beside Hf. In our tests it moved some heavy elements' by next to nothing, and Bi's in Bi₂Se₃ by over half."], "caution": "Some of these results are doubtful; see the notes after them.", "values": {"sites": {"Mg": {"Vzz_1e21_V_per_m2": -0.13, "asymmetry": 0.0, "isotope": "25Mg", "quadrupole_coupling_size_MHz": 0.631, "highest_NQR_line_MHz": 0.189}, "Hf": {"Vzz_1e21_V_per_m2": -8.31, "asymmetry": 0.0, "isotope": "177Hf", "quadrupole_coupling_size_MHz": 677, "highest_NQR_line_MHz": 145}, "Al1": {"Vzz_1e21_V_per_m2": 2.97, "asymmetry": 0.0, "Vzz_axis": "along c", "isotope": "27Al", "quadrupole_coupling_size_MHz": 10.5, "highest_NQR_line_MHz": 3.16}, "Al2": {"Vzz_1e21_V_per_m2": 1.32, "asymmetry": 0.53, "Vzz_axis": "at right angles to c", "isotope": "27Al", "quadrupole_coupling_size_MHz": 4.66, "highest_NQR_line_MHz": 1.33}}}, "structure": {"cell": {"a": 4.017, "c": 17.539}, "sites": [["Mg", "4e", 0, 0, 0.2504], ["Hf", "2a", 0, 0, 0], ["Al", "2b", 0, 0, 0.5], ["Al", "8g", 0, 0.5, 0.1209]], "relaxed_in": "r²SCAN", "starting_structure": "a calculated one from the Alexandria database"}, "ground_state": {"method": "r²SCAN", "program": "dft", "energy_above_hull_meV_per_atom": 46, "magnetic_order": "none"}, "notes_on_the_results": {"notes": ["By Löwdin's projections, Al1's p orbital along the axis of Vzz holds 0.57 electrons, and the two across it 0.76 each on average; Al2's p orbital along the axis of Vzz holds 0.74 electrons, and the two across it 0.91 each on average. These counts move charge from anions to cations, so they compare only between sites with like neighbours, and to about 0.03 electron. In our tests an imbalance of under 0.2 electron followed the gradient poorly.", "At Mg and Hf, a coarser mesh of k-points may change the gradient by up to a quarter, or by 0.04 × 10²¹ V/m² where it is small."]}, "run_times": {"this_property": ["r²SCAN single point with electric field gradients (8 atoms, 3,087 k-points): 6 s on 16 vCPUs (AMD EPYC).", "r²SCAN single point with electric field gradients (8 atoms, 1,600 k-points): 13 s on 4 vCPUs (AMD EPYC).", "r²SCAN single point (8 atoms, 576 k-points): 9 s on 4 vCPUs (AMD EPYC).", "Together these used 3.1 vCPU-minutes."]}}